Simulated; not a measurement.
{"formula": "C26H22Cl2IrN6", "space_group": "P-1", "property": "band gap", "method": {"name": "HSE06, without phonons or spin–orbit coupling, but for the values that name the coupling", "program": "dft", "known_error": ""}, "notes": ["Whether the gap is direct is judged in the zone of the magnetic cell, which is twice as large as the crystal's primitive cell and folds its bands.", "In our tests on eight semiconductors of Ru or Ir, HSE06's gaps were 0.3 eV wider than measured on average, and r²SCAN's were the nearer in six.", "That is with the moments along c, and is only an estimate, since a magnet's band edges may be other states in the two methods.", "The remaining notes are on the crystal's structure and ground state.", "r²SCAN+rVV10 can choose the wrong magnetic order, or give one to a crystal that really has none."], "structure": {"cell": {"a": 6.078, "b": 10.412, "c": 10.894, "alpha": 67.32, "beta": 79.95, "gamma": 70.83}, "sites": [["Ir", "1a", 0, 0, 0], ["C", "2i", 0.0479, 0.1593, 0.1482], ["C", "2i", 0.0643, 0.2541, 0.3222], ["C", "2i", 0.1059, 0.2619, 0.1893], ["C", "2i", 0.1267, 0.3472, 0.3632], ["C", "2i", 0.2059, 0.3676, 0.0977], ["C", "2i", 0.2186, 0.2374, 0.7323], ["C", "2i", 0.2296, 0.4506, 0.2718], ["C", "2i", 0.2668, 0.4614, 0.1389], ["C", "2i", 0.2654, 0.0965, 0.7327], ["C", "2i", 0.3593, 0.3232, 0.6533], ["C", "2i", 0.4091, 0.8705, 0.4243], ["C", "2i", 0.4505, 0.043, 0.6527], ["C", "2i", 0.453, 0.7306, 0.4242], ["N", "2i", 0.0978, 0.9168, 0.7688], ["N", "2i", 0.1251, 0.0089, 0.8147], ["N", "2i", 0.1324, 0.1321, 0.0384], ["H", "2i", -0.0121, 0.1719, 0.3929], ["H", "2i", 0.07, 0.2787, 0.7915], ["H", "2i", 0.098, 0.338, 0.4669], ["H", "2i", 0.2327, 0.3786, -0.0064], ["H", "2i", 0.269, 0.1702, 0.9877], ["H", "2i", 0.2786, 0.5242, 0.3029], ["H", "2i", 0.2649, 0.9133, 0.4851], ["H", "2i", 0.3219, 0.4323, 0.6537], ["H", "2i", 0.3394, 0.5453, 0.0673], ["H", "2i", 0.3411, 0.6641, 0.4844], ["H", "2i", 0.4844, 0.9334, 0.6549], ["Cl", "2i", 0.3354, 0.8063, 0.0785]], "relaxed_in": "r²SCAN+rVV10", "starting_structure": "a measured one from the Crystallography Open Database"}, "values": {"band_gap_eV": 1.0, "gap_type": "indirect", "least_direct_gap_eV": 1.03, "band_gap_with_spin_orbit_eV": 1.0, "sizes_of_the_largest_moments_within_atomic_spheres_μB": {"N": 0.1}}, "ground_state": {"method": "r²SCAN+rVV10", "program": "dft", "energy_above_hull_meV_per_atom": 247, "band_gap_eV": 0.49, "band_gap_with_spin_orbit_eV": 0.5, "magnetic_order": "antiferromagnetic"}, "notes_on_the_results": {"notes": ["Spin–orbit coupling doesn't change the gap in r²SCAN+rVV10 on this structure, and so is taken not to change HSE06's.", "The remaining notes are on the crystal's structure and ground state.", "Its volume ends 5% smaller than in the measured structure from which it began. The calculation leaves out thermal and zero-point expansion.", "Each spin is spread over several atoms or lies between them. The spin density's absolute value adds up to 1.67 μB per formula unit, and the moments within atomic spheres, without their signs, to 0.62. The state that counts as parallel spins has a net moment of 1.00 μB per formula unit, though part of that state's own spin density is opposed, so that its absolute value adds up to 1.67."]}, "run_times": {"this_property": ["HSE06 single point with band energies (114 atoms, 6 k-points, bands at 7 k-points, spin-polarised): 5.9 min on 32 vCPUs (Intel Xeon).", "PBEsol+U single point (114 atoms, 4 k-points, spin-polarised): 18 s on 16 vCPUs (Intel Xeon).", "HSE06 single point (114 atoms, 6 k-points, spin-polarised): 26 min on 32 vCPUs (Intel Xeon).", "Together these used 17 vCPU-hours."]}}